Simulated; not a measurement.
{"material": "A free film of polar orthorhombic (Pca2₁) Hf0.5Zr0.5O2 with (111) faces, 6 layers of cations thick, at its crystal's own lattice, with 1 × (OH⁻ added on the polarisation's positive face and H⁺ added on its negative one) in the cell, doped with 1 × (1 La for Hf and 1 interstitial H) in the cell", "series": ["A free film of Hf0.5Zr0.5O2, 6 layers of cations thick, with 4 in each, at its crystal's own lattice, doped with 1 × (1 La for Hf and 1 interstitial H) in the cell. What changes is the phase and its face.", "A free film of a compound in the phase polar orthorhombic (Pca2₁) with (111) faces, 6 layers of cations thick, at its crystal's own lattice, with 1 × (OH⁻ added on the polarisation's positive face and H⁺ added on its negative one) in the cell, doped with 1 × (1 La for the host's cation and 1 interstitial H) in the cell. What changes is the compound.", "A free film of polar orthorhombic (Pca2₁) Hf0.5Zr0.5O2 with (111) faces, 6 layers of cations thick, at its crystal's own lattice, with 1 × (OH⁻ added on the polarisation's positive face and H⁺ added on its negative one) in the cell, doped with 1 × (a dopant's neutral group) in the cell. What changes is the dopant."], "method": "Plane-wave PAW DFT in VASP 6.6.1, with static nuclei and a 600 eV cutoff, on a neutral periodic film of Zr12Hf11LaO49H3 with 14 Å of vacuum and a dipole correction. It was cut from the crystal's r²SCAN+rVV10 structure (indexed on a cell of 5.248, 5.039 and 5.061 Å at 90.0°, 90.2° and 90.0°), with a face of 7.142 × 7.275 Å at 60.9°. Hf and Zr fill alternate planes, which cross the film. Energies are on a 1×2 k-mesh that is shifted off Γ. Levels are on a 2×2 one with Γ, which can miss a band's edge, and so are HSE06's energies, as differences from r²SCAN+rVV10's. One-shot HSE06 is HSE06's energy and levels on r²SCAN+rVV10's orbitals, without self-consistency. There is no vibrational energy, substrate or electrode. The cell has 24 cation sites, 4 in each layer, so the dopants aren't dilute. At each depth the learned potential PET-MAD, with an electrostatic term of ours, searched their sites and surroundings, from the undoped film's r²SCAN+rVV10 structure. The dopants stay in the named layers of cations, or for an anion beside them, and anything that only balances their charge may lie about a layer further. The middle is only 2 layers under a face's, so it isn't the bulk. It is both central layers, which dopants may share, so the sign of the vacuum's step there can depend on which the search took. The faces' water and hydroxyls start as in the undoped film. Their protons may move, and their O may be replaced or taken, but they weren't otherwise searched again. A vacancy is the undoped film's site that ends empty, so one at an adsorbed water's or hydroxyl's place means that this has filled the vacancy in the lattice. A dopant may also take a Zr's place, and that Zr then takes a nearby Hf's in its layer. r²SCAN+rVV10 relaxed the lowest few, with every atom free and steps from PET-MAD, and the other functionals' values are single points on the lowest that keeps the phase, or failing that the lowest. For the solution energy the undoped film takes up 1 cation of hexagonal La2O3 and 0.5 H2O and gives off 1 cation of monoclinic HfO2, with molecules as free ones at 0 K. By our own mark, a doped film keeps its phase if the bonds of the half of its cations that lie furthest from the dopants are, as vectors, within 0.16 Å of the undoped film's on average.", "known_errors": ["r²SCAN+rVV10's segregation energies, against 4 estimated from annealed surfaces (Y in ZrO2 and Al2O3, Ca in MgO and Mg in Al2O3): 143% off on average (our mark is 50%), and 3 are too large in size; 4 of 4 have the right sign. This missed our marks. Their trends across dopants, and the solution energies, are unchecked.", "The crystals' ionisation energies in HSE06, one-shot or self-consistent, against 9 from photoemission on oxides and GaN: 7% off on average (our mark is 10%), and 3 are too large in size; the changes between them are 71% off (mark 50%), and 24 of 27 go the right way. This missed our marks.", "A search with twice the effort, from another seed, found a lower form, by over 0.05 eV a cell, in 3 of 35 of the dopants' depths that keep their phase. The largest gain was 1.05 eV a cell, or 70% of their mean solution energy.", "With hydrogen on the faces, the levels depend on which of several nearly tied arrangements is lowest. In 33 of our first 94 watered films with several forms, those within 0.1 eV of each other differed by over 0.5 eV in the vacuum's step, and by up to 1.9 eV, or 30% of an ionisation energy.", "In PBEsol, Quantum ESPRESSO's energies for each area differ from VASP's by 1.1% on average, in 82 of our bare films.", "On average over the 306 of our bare Hf0.5Zr0.5O2 films that had both, one-shot HSE06 differs from self-consistent HSE06 by 0.2% in the energy for each area, +0.05 eV (+0.6%) in the ionisation energy and +0.13 eV (+2.4%) in the gap.", "A dopant's own empty level may be further off. One-shot gaps are wider than self-consistent ones by 10% in TiO2, 32% in CeO2, and within 5% of them in our other compounds that had both.", "A doped film often has several nearly tied forms, and which is lowest can change the vacuum's step by 1 eV, or as much as its whole size."], "thickness_at_the_crystal's_density_nm": 1.77, "the_polarisation's_positive_face": "bottom", "segregation_energy_eV_per_La": {"about": "The film's energy with the dopants there, over that with them in its middle.", "in the top layer": {"r²SCAN+rVV10": -2.329, "r²SCAN": -2.291, "PBEsol": -2.073, "LDA": -2.139, "one-shot HSE06": -2.262, "methods_agree_on_the_sign": "yes"}, "in the bottom layer": {"r²SCAN+rVV10": -2.604, "r²SCAN": -2.587, "PBEsol": -2.439, "LDA": -2.563, "one-shot HSE06": -2.7, "methods_agree_on_the_sign": "yes"}}, "about_the_edges": "Against the vacuum beside each face. The film's own edges are its last filled and first empty levels, wherever in the film they lie.", "the_undoped_film's_own_edges_eV": {"r²SCAN+rVV10": {"top": {"ionisation_energy": 5.94, "electron_affinity": 1.89}, "bottom": {"ionisation_energy": 6.58, "electron_affinity": 2.53}, "gap": 4.06}, "one-shot HSE06": {"top": {"ionisation_energy": 6.71, "electron_affinity": 1.41}, "bottom": {"ionisation_energy": 7.35, "electron_affinity": 2.05}, "gap": 5.3}}, "about_the_sites": "Coordinations are Hoppe's effective ones, with their weighted bond lengths, and charges are Bader's.", "with_the_dopants": {"in the top layer": {"search": "PET-MAD relaxed 862 starts, of which 0 left the phase, and r²SCAN+rVV10 relaxed 4. Of PET-MAD's starts, 4 came from the forms that like dopants or hosts take. The others ended +0.07, +0.08 and +0.19 eV from this one.", "r²SCAN+rVV10_change_in_the_bonds_far_from_them_A": 0.0, "that_change_in_each_layer_from_the_top_A": [0.35, 0.08, 0.01, 0.0, 0.0, 0.0], "solution_energy_eV_per_La": {"r²SCAN+rVV10": -1.921, "r²SCAN": -1.817, "PBEsol": -1.747, "LDA": -2.08, "one-shot HSE06": -1.742, "methods_agree_on_the_sign": "yes"}, "change_from_the_undoped_film_in_the_top's_vacuum_over_the_bottom's_eV": {"r²SCAN+rVV10": -1.01, "r²SCAN": -1.01, "PBEsol": -0.97, "LDA": -0.98}, "the_film's_own_edges_eV": {"r²SCAN+rVV10": {"top": {"ionisation_energy": 4.93, "electron_affinity": 0.98}, "bottom": {"ionisation_energy": 6.58, "electron_affinity": 2.62}, "gap": 3.96}, "one-shot HSE06": {"top": {"ionisation_energy": 5.7, "electron_affinity": 0.74}, "bottom": {"ionisation_energy": 7.35, "electron_affinity": 2.39}, "gap": 4.96}}, "r²SCAN+rVV10_sites": [{"what": "La", "depth_under_the_top_layer_A": -0.34, "coordination": 6.6, "bond_A": 2.451, "bader_charge_e": 2.2}, {"what": "H", "depth_under_the_top_layer_A": -1.69, "distances_to_those_before_A": [4.31]}]}, "in the middle": {"search": "PET-MAD relaxed 615 starts, of which 0 left the phase, and r²SCAN+rVV10 relaxed 3. Of PET-MAD's starts, 1 came from the forms that like dopants or hosts take. The others ended +0.02 and +0.20 eV from this one.", "r²SCAN+rVV10_change_in_the_bonds_far_from_them_A": 0.02, "that_change_in_each_layer_from_the_top_A": [0.02, 0.07, 0.22, 0.1, 0.02, 0.01], "solution_energy_eV_per_La": {"r²SCAN+rVV10": 0.408, "r²SCAN": 0.475, "PBEsol": 0.326, "LDA": 0.06, "one-shot HSE06": 0.521, "methods_agree_on_the_sign": "yes"}, "change_from_the_undoped_film_in_the_top's_vacuum_over_the_bottom's_eV": {"r²SCAN+rVV10": 0.22, "r²SCAN": 0.22, "PBEsol": 0.19, "LDA": 0.18}, "the_film's_own_edges_eV": {"r²SCAN+rVV10": {"top": {"ionisation_energy": 6.15, "electron_affinity": 1.94}, "bottom": {"ionisation_energy": 6.57, "electron_affinity": 2.36}, "gap": 4.21}, "one-shot HSE06": {"top": {"ionisation_energy": 6.92, "electron_affinity": 1.47}, "bottom": {"ionisation_energy": 7.34, "electron_affinity": 1.89}, "gap": 5.45}}, "r²SCAN+rVV10_sites": [{"what": "La", "depth_under_the_top_layer_A": 6.0, "coordination": 7.1, "bond_A": 2.395, "bader_charge_e": 2.16}, {"what": "H", "depth_under_the_top_layer_A": 7.41, "distances_to_those_before_A": [3.86]}]}, "in the bottom layer": {"search": "PET-MAD relaxed 947 starts, of which 0 left the phase, and r²SCAN+rVV10 relaxed 3. Of PET-MAD's starts, 2 came from the forms that like dopants or hosts take. The others ended +0.09 and +0.15 eV from this one.", "r²SCAN+rVV10_change_in_the_bonds_far_from_them_A": 0.0, "that_change_in_each_layer_from_the_top_A": [0.0, 0.0, 0.01, 0.02, 0.08, 0.36], "solution_energy_eV_per_La": {"r²SCAN+rVV10": -2.197, "r²SCAN": -2.112, "PBEsol": -2.113, "LDA": -2.504, "one-shot HSE06": -2.179, "methods_agree_on_the_sign": "yes"}, "change_from_the_undoped_film_in_the_top's_vacuum_over_the_bottom's_eV": {"r²SCAN+rVV10": 0.71, "r²SCAN": 0.71, "PBEsol": 0.7, "LDA": 0.72}, "the_film's_own_edges_eV": {"r²SCAN+rVV10": {"top": {"ionisation_energy": 6.28, "electron_affinity": 1.89}, "bottom": {"ionisation_energy": 6.21, "electron_affinity": 1.81}, "gap": 4.4}, "one-shot HSE06": {"top": {"ionisation_energy": 7.03, "electron_affinity": 1.41}, "bottom": {"ionisation_energy": 6.96, "electron_affinity": 1.34}, "gap": 5.62}}, "r²SCAN+rVV10_sites": [{"what": "La", "depth_under_the_top_layer_A": 15.05, "coordination": 6.0, "bond_A": 2.425, "bader_charge_e": 2.19}, {"what": "H", "depth_under_the_top_layer_A": 17.21, "distances_to_those_before_A": [4.13]}]}}, "r²SCAN+rVV10_structure_with_the_dopants_in_the_bottom_layer": {"cell_A": [[7.142, 0.0, 0.0], [3.541, 6.355, 0.0], [0.0, 0.0, 33.3]], "fractional_positions": {"H": "0.6179 0.6384 0.7898; 0.2512 0.9422 0.2384; 0.5530 0.7486 0.2102", "O": "0.5755 0.5922 0.7662; 0.0687 0.2970 0.7554; 0.6409 0.1883 0.7489; 0.1280 0.6603 0.7469; 0.4704 0.9699 0.7339; 0.0038 0.0111 0.7107; 0.4641 0.5081 0.7005; 0.8379 0.5991 0.6987; 0.2614 0.2809 0.6756; 0.7304 0.9790 0.6663; 0.3194 0.8693 0.6631; 0.8078 0.3181 0.6592; 0.1312 0.6660 0.6437; 0.6633 0.6873 0.6219; 0.1265 0.1865 0.6127; 0.5076 0.2771 0.6095; 0.9158 0.9642 0.5865; 0.3835 0.6697 0.5786; 0.9802 0.5519 0.5752; 0.4673 0.0023 0.5703; 0.7904 0.3487 0.5552; 0.3245 0.3695 0.5334; 0.7847 0.8663 0.5237; 0.1626 0.9645 0.5208; 0.5712 0.6457 0.4984; 0.0407 0.3568 0.4903; 0.6413 0.2332 0.4865; 0.1267 0.6862 0.4816; 0.4502 0.0320 0.4668; 0.9842 0.0545 0.4449; 0.4453 0.5482 0.4351; 0.8162 0.6502 0.4327; 0.2299 0.3272 0.4105; 0.7042 0.0341 0.4010; 0.3025 0.9175 0.3972; 0.7849 0.3704 0.3929; 0.1116 0.7170 0.3801; 0.6430 0.7362 0.3542; 0.1025 0.2367 0.3468; 0.4724 0.3318 0.3450; 0.9139 0.0073 0.3205; 0.9765 0.5964 0.3137; 0.3824 0.6865 0.3087; 0.4378 0.0497 0.3026; 0.8010 0.4219 0.2734; 0.2455 0.4377 0.2567; 0.7961 0.8679 0.2545; 0.1066 0.0320 0.2519; 0.4769 0.7562 0.2345", "Hf": "0.3151 0.3238 0.7324; 0.3182 0.7964 0.7255; 0.9970 0.0011 0.6427; 0.9807 0.4897 0.6411; 0.6570 0.6802 0.5547; 0.6448 0.1684 0.5512; 0.3162 0.3642 0.4663; 0.3046 0.8519 0.4625; 0.9765 0.0475 0.3776; 0.9649 0.5378 0.3759; 0.6471 0.7352 0.2879", "Zr": "0.8078 0.3425 0.7258; 0.8040 0.8725 0.7244; 0.4763 0.5378 0.6376; 0.4632 0.0303 0.6339; 0.1327 0.2251 0.5488; 0.1238 0.7129 0.5459; 0.7938 0.9086 0.4604; 0.7816 0.3968 0.4574; 0.4521 0.5904 0.3711; 0.4447 0.0808 0.3678; 0.1170 0.2804 0.2855; 0.0974 0.7588 0.2799", "La": "0.6200 0.2362 0.2751"}}, "run_times": ["a crystal's r²SCAN+rVV10 relaxation in VASP, with steps from PET-MAD, 2 runs (12 atoms): 281 to 473 s each on 16 vCPUs (AMD EPYC, Intel Xeon).", "a search of the faces with the learned potential PET-MAD, 4 runs (72 to 75 atoms): 229 to 532 s each on 16 vCPUs (AMD EPYC, Intel Xeon).", "a film's r²SCAN+rVV10 relaxation in VASP, with steps from PET-MAD, 15 runs (75 to 76 atoms): 620 to 2,388 s each on 16 vCPUs (AMD EPYC, Intel Xeon).", "a search of the dopants' sites with the learned potential PET-MAD, 16 runs (76 atoms): 227 to 577 s each on 32 vCPUs (AMD EPYC, Intel Xeon).", "a search of the dopants' sites with the learned potential PET-MAD, 4 runs (76 atoms): 23 to 87 s each on 8 vCPUs (Intel Xeon).", "a film's single points in VASP, in r²SCAN+rVV10, r²SCAN, PBEsol and the LDA, with Bader's charges by critic2, 4 runs (75 to 76 atoms): 1,866 to 2,546 s each on 16 vCPUs (AMD EPYC).", "a film's one-shot HSE06 single point in VASP, after one in r²SCAN+rVV10, 4 runs (75 to 76 atoms): 1,194 to 1,969 s each on 32 vCPUs (AMD EPYC, Intel Xeon).", "a crystal's single points in VASP, in r²SCAN+rVV10, r²SCAN, PBEsol and the LDA, with Bader's charges by critic2, 2 runs (5 to 12 atoms): 186 to 248 s each on 8 vCPUs (AMD EPYC).", "a crystal's one-shot HSE06 single point in VASP, after one in r²SCAN+rVV10, 3 runs (5 to 12 atoms): 135 to 248 s each on 8 vCPUs (AMD EPYC).", "a crystal's r²SCAN+rVV10 relaxation in VASP, with steps from PET-MAD (5 atoms): 461 s on 8 vCPUs (AMD EPYC).", "a crystal's single points in VASP, in r²SCAN+rVV10, r²SCAN, PBEsol and the LDA, with Bader's charges by critic2 (12 atoms): 176 s on 16 vCPUs (AMD EPYC).", "a molecule's r²SCAN+rVV10 relaxation in VASP, and its single points in the other functionals (3 atoms): 457 s on 16 vCPUs (AMD EPYC)."]}